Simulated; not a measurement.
{"formula": "PmPdSb", "space_group": "F-43m", "property": "band gap", "method": {"name": "HSE06, without phonons or spin–orbit coupling, but for the values that name the coupling", "program": "our DFT code", "known_error": "In our tests on nine compounds of Pd, Pt or Ir without moments, none an oxide, fluoride or chloride, HSE06 missed the measured gap by 0.3 eV on average, either way."}, "notes": ["HSE06's band edges were sought on its k-mesh, at points where the ground state's bands lie at or near their edges, and where its own levels pointed to a narrower gap. So a place that symmetry doesn't fix is usually taken from those bands, and is only rough.", "Real 4f levels can lie within the gap, and absorb light below it.", "Coordinates of k are in the reciprocal axes of the conventional cell.", "The remaining notes are on the crystal's structure and ground state.", "Pm is calculated as trivalent, with its 4f electrons held in the core, so their moment and levels are left out. Its PAW file is pslibrary's, regenerated with an added f projector that was set by agreement with VASP.", "The ground state's values with spin–orbit coupling are our DFT code's without it, plus the changes that VASP finds in r²SCAN, since our DFT code can't add it with our PAW files that hold 4f electrons in the core."], "caution": "The crystal's structure or ground state is in some doubt; see the notes after the results.", "values": {"band_gap_eV": 0.46, "gap_type": "indirect", "valence_top_at": "Γ", "conduction_bottom_at": "X", "least_direct_gap_eV": 1.39, "least_direct_gap_at": "near k = (0.11, 0.03, 0)", "band_gap_with_spin_orbit_eV": 0.39, "least_direct_gap_with_spin_orbit_eV": 1.21}, "structure": {"cell": {"a": 6.654}, "sites": [["Pm", "4a", 0, 0, 0], ["Pd", "4c", 0.25, 0.25, 0.25], ["Sb", "4b", 0.5, 0.5, 0.5]], "relaxed_in": "r²SCAN+rVV10", "starting_structure": "a calculated one from the Open Quantum Materials Database"}, "ground_state": {"method": "r²SCAN+rVV10", "program": "our DFT code", "energy_above_hull_meV_per_atom": 0, "band_gap_eV": 0.31, "band_gap_with_spin_orbit_eV": 0.24, "magnetic_order_without_4f_moments": "none"}, "notes_on_the_results": {"notes": ["The gap with spin–orbit coupling is HSE06's, less the 0.07 eV that the coupling takes from the gap in VASP's r²SCAN on this structure. That is only an estimate. The least direct gap with it is estimated in the same way. The coupling can't be added in our DFT code, since our PAW files with 4f electrons in the core are only scalar-relativistic.", "The remaining notes are on the crystal's structure and ground state.", "Learned potentials relaxed some other structures of this formula and put them higher, and DFT didn't calculate them, so one may still be lower."]}, "run_times": {"this_property": ["Our DFT code, HSE06 single point with band energies (3 atoms, 6×6×6 k-mesh, bands at 1 k-point): 44 s on 16 vCPUs (Intel Xeon)."]}}